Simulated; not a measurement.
{"series": "Monolayers with Si on the site of an atom", "what_changes": "the host", "about": "These values are gathered from the members' own records, and the series may have further members that aren't given here. A pair of members is compared in the methods that have both. The methods disagree on it if two put it in opposite orders, each by more than any stated margin, and it's otherwise too close to tell if one is within that margin. Signs are counted likewise. A percentage is null where the mean size is within the margin. Agreement between methods doesn't show that they're right.", "quantities": [{"quantity": "the neutral defect's formation energy, with every element from its own phase, in eV", "methods_and_checks": ["Plane-wave DFT, of single defects or pairs in free-standing monolayers, in cells of 72 to 252 sites at Γ, with no spin–orbit coupling. Each charge's lowest shape and spin was searched for, and charged cells are corrected to a lone defect. HSE06, r²SCAN+rVV10 and rev-vdW-DF2 are relaxed on their own lattices. The screened hybrid, whose exact exchange follows the sheet's screening, is a single point on HSE06's structure. X_Y is X on a site of Y, v a vacancy, ad an adatom and i an interstitial. The levels missed their lab check, by about 15% of the gap against 12 that were measured on substrates, and ordered those no better than chance. HSE06's type of doping was right in 24 of 26 cases. No formation energy was checked against a measurement."], "members": [{"member": "Si_P in phosphorene", "HSE06": 0.96, "r²SCAN+rVV10": 0.88, "rev-vdW-DF2": 0.79}, {"member": "Si_As in arsenene", "HSE06": 1.13, "r²SCAN+rVV10": 1.08, "rev-vdW-DF2": 1.07}, {"member": "Si_Sb in antimonene", "HSE06": 1.31, "r²SCAN+rVV10": 1.25, "rev-vdW-DF2": 1.23}], "agreement": {"margin": 0.1, "all methods": {"on_each_member's_sign": {"agree": 3, "disagree": 0}, "on_each_pair's_order": {"agree": 3, "disagree": 0}}, "r²SCAN+rVV10 against HSE06": {"on_each_member's_sign": {"agree": 3, "disagree": 0}, "on_each_pair's_order": {"agree": 3, "disagree": 0}, "mean_difference": -0.0633, "mean_absolute_difference_as_percent_of_the_mean_size": 5.6, "mean_absolute_difference_in_changes_between_members_as_percent_of_their_mean_size": 8.6}, "rev-vdW-DF2 against HSE06": {"on_each_member's_sign": {"agree": 3, "disagree": 0}, "on_each_pair's_order": {"agree": 3, "disagree": 0}, "mean_difference": -0.103, "mean_absolute_difference_as_percent_of_the_mean_size": 9.1, "mean_absolute_difference_in_changes_between_members_as_percent_of_their_mean_size": 31.4}}}, {"quantity": "the (+1/0) level, in eV above the middle of each method's own gap", "methods_and_checks": ["Plane-wave DFT, of single defects or pairs in free-standing monolayers, in cells of 72 to 252 sites at Γ, with no spin–orbit coupling. Each charge's lowest shape and spin was searched for, and charged cells are corrected to a lone defect. HSE06, r²SCAN+rVV10 and rev-vdW-DF2 are relaxed on their own lattices. The screened hybrid, whose exact exchange follows the sheet's screening, is a single point on HSE06's structure. X_Y is X on a site of Y, v a vacancy, ad an adatom and i an interstitial. The levels missed their lab check, by about 15% of the gap against 12 that were measured on substrates, and ordered those no better than chance. HSE06's type of doping was right in 24 of 26 cases. No formation energy was checked against a measurement."], "members": [{"member": "Si_P in phosphorene", "note": "HSE06's gap is 1.60 eV. The defect overlaps its images, so this value depends on the cell's size. In r²SCAN+rVV10 it moves by -0.21 eV from Γ to the zone's boundary.", "HSE06": -1.04, "screened hybrid": -1.03, "r²SCAN+rVV10": -0.81, "rev-vdW-DF2": -0.59}, {"member": "Si_As in arsenene", "note": "HSE06's gap is 2.27 eV.", "HSE06": -0.94, "screened hybrid": -1.01, "r²SCAN+rVV10": -0.99, "rev-vdW-DF2": -0.88}, {"member": "Si_Sb in antimonene", "note": "HSE06's gap is 1.80 eV.", "HSE06": -0.95, "screened hybrid": -1.01, "r²SCAN+rVV10": -1.01, "rev-vdW-DF2": -0.88}], "agreement": {"margin": 0.1, "all methods": {"on_each_member's_sign": {"agree": 3, "disagree": 0}, "on_each_pair's_order": {"agree": 0, "disagree": 0, "too_close_to_tell": 3}}, "screened hybrid against HSE06": {"on_each_member's_sign": {"agree": 3, "disagree": 0}, "on_each_pair's_order": {"agree": 0, "disagree": 0, "too_close_to_tell": 3}, "mean_difference": -0.04, "mean_absolute_difference_as_percent_of_the_mean_size": 4.8, "mean_absolute_difference_in_changes_between_members_as_percent_of_their_mean_size": null}, "r²SCAN+rVV10 against HSE06": {"on_each_member's_sign": {"agree": 3, "disagree": 0}, "on_each_pair's_order": {"agree": 0, "disagree": 0, "too_close_to_tell": 3}, "mean_difference": 0.04, "mean_absolute_difference_as_percent_of_the_mean_size": 11.6, "mean_absolute_difference_in_changes_between_members_as_percent_of_their_mean_size": null}, "rev-vdW-DF2 against HSE06": {"on_each_member's_sign": {"agree": 3, "disagree": 0}, "on_each_pair's_order": {"agree": 0, "disagree": 0, "too_close_to_tell": 3}, "mean_difference": 0.193, "mean_absolute_difference_as_percent_of_the_mean_size": 19.8, "mean_absolute_difference_in_changes_between_members_as_percent_of_their_mean_size": null}}}, {"quantity": "the (0/-1) level, in eV above the middle of each method's own gap", "methods_and_checks": ["Plane-wave DFT, of single defects or pairs in free-standing monolayers, in cells of 72 to 252 sites at Γ, with no spin–orbit coupling. Each charge's lowest shape and spin was searched for, and charged cells are corrected to a lone defect. HSE06, r²SCAN+rVV10 and rev-vdW-DF2 are relaxed on their own lattices. The screened hybrid, whose exact exchange follows the sheet's screening, is a single point on HSE06's structure. X_Y is X on a site of Y, v a vacancy, ad an adatom and i an interstitial. The levels missed their lab check, by about 15% of the gap against 12 that were measured on substrates, and ordered those no better than chance. HSE06's type of doping was right in 24 of 26 cases. No formation energy was checked against a measurement."], "members": [{"member": "Si_P in phosphorene", "note": "HSE06's gap is 1.60 eV.", "HSE06": 0.23, "screened hybrid": 0.25, "r²SCAN+rVV10": 0.26, "rev-vdW-DF2": 0.27}, {"member": "Si_As in arsenene", "note": "HSE06's gap is 2.27 eV.", "HSE06": 0.55, "screened hybrid": 0.58, "r²SCAN+rVV10": 0.54, "rev-vdW-DF2": 0.4}, {"member": "Si_Sb in antimonene", "note": "HSE06's gap is 1.80 eV.", "HSE06": 0.35, "screened hybrid": 0.38, "r²SCAN+rVV10": 0.33, "rev-vdW-DF2": 0.22}], "agreement": {"margin": 0.1, "all methods": {"on_each_member's_sign": {"agree": 3, "disagree": 0}, "on_each_pair's_order": {"agree": 2, "disagree": 0, "too_close_to_tell": 1}}, "screened hybrid against HSE06": {"on_each_member's_sign": {"agree": 3, "disagree": 0}, "on_each_pair's_order": {"agree": 3, "disagree": 0}, "mean_difference": 0.0267, "mean_absolute_difference_as_percent_of_the_mean_size": 7.1, "mean_absolute_difference_in_changes_between_members_as_percent_of_their_mean_size": 3.1}, "r²SCAN+rVV10 against HSE06": {"on_each_member's_sign": {"agree": 3, "disagree": 0}, "on_each_pair's_order": {"agree": 2, "disagree": 0, "too_close_to_tell": 1}, "mean_difference": 0.0, "mean_absolute_difference_as_percent_of_the_mean_size": 5.3, "mean_absolute_difference_in_changes_between_members_as_percent_of_their_mean_size": 15.6}, "rev-vdW-DF2 against HSE06": {"on_each_member's_sign": {"agree": 3, "disagree": 0}, "on_each_pair's_order": {"agree": 2, "disagree": 0, "too_close_to_tell": 1}, "mean_difference": -0.08, "mean_absolute_difference_as_percent_of_the_mean_size": 28.3, "mean_absolute_difference_in_changes_between_members_as_percent_of_their_mean_size": 59.4}}}]}